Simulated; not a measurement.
{"formula": "Cu3GeO4", "space_group": "Pmn2_1", "property": "a calculation that gave no result", "of": {"calculation": "the electrons' response", "settings": {"functional": "hse06"}}, "method": {"name": "the electrons' response in HSE06, for the crystal as relaxed in r²SCAN", "program": "dft"}, "notes": ["The remaining notes are on the crystal's structure and ground state.", "r²SCAN binds monovalent Cu in oxides too weakly against divalent Cu and the metal, by about 0.1 eV for each Cu atom in our test against measurement. So it makes Cu₂O unstable against CuO and Cu, though the real one is stable.", "Without a U, r²SCAN can turn an insulating oxide or halide with moments into a metal.", "r²SCAN can give a metal moments that are too large, or that the real one lacks, and can choose the wrong order."], "caution": "The crystal's structure or ground state is in some doubt; see the notes after the results.", "structure": {"cell": {"a": 6.423, "b": 5.471, "c": 5.244}, "sites": [["Cu", "2a", 0, 0.2342, 0], ["Cu", "4b", 0.2159, 0.6329, 0.0065], ["Ge", "2a", 0, 0.8781, 0.4553], ["O", "2a", 0, 0.1817, 0.5607], ["O", "2a", 0, 0.8695, 0.113], ["O", "4b", 0.2136, 0.709, 0.5709]], "relaxed_in": "r²SCAN", "starting_structure": "a calculated one from the Alexandria database"}, "ground_state": {"method": "r²SCAN", "program": "dft", "energy_above_hull_meV_per_atom": 117, "magnetic_order": "ferromagnetic", "kind_of_order_is_decided_in_this_method": false}, "notes_on_the_results": {"notes": ["The electrons, or their response, did not reach self-consistency.", "The remaining notes are on the crystal's structure and ground state.", "The magnetic order is undecided, since the lowest states are too close to rank with confidence."]}, "run_times": {"this_calculation": ["HSE06 single point (16 atoms, 48 k-points, spin-polarised): 50 s on 16 vCPUs (AMD EPYC).", "HSE06 DFPT permittivity and Born charges with their ground state, stopped by an error, 2 runs (16 atoms, 48 k-points, spin-polarised): 9.0 to 11 min each on 32 vCPUs (Intel Xeon).", "Together these used 11 vCPU-hours."]}}